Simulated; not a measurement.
{"formula": "Sc3PtGa5", "space_group": "P-62m", "property": "relaxed structure and formation energy", "method": {"name": "r²SCAN", "program": "dft", "known_error": "On alloys and other crystals with few anions or none in our tests, it missed measured formation enthalpies by 0.05 eV per atom and volumes by 1.5% on average. Its competing phases and elements may have used any of our builds. Put on one zero, their energies agreed within 0.13 meV per atom in nine of ten, but about one magnetic run in fifty ended in another state."}, "notes": ["A learned potential took the relaxation's first steps, and DFT finished it. No distortion of lower symmetry was looked for, except any that an order of spins or orbitals brings, so the crystal may be unstable against one.", "The values with spin–orbit coupling rest on a further run, with no atom moved. All the others leave it out.", "The hull is built from a list of measured and predicted phases of these elements, in the same method. Most of those were relaxed by a learned potential and then loosely by DFT, which in a few left the potential's cell as it was.", "In our tests the cohesive energies of 22 transition metals missed by 0.4 eV per atom on average, and a compound carries its elements' errors in proportion.", "The states at the Fermi level are averaged over about 0.1 eV.", "A label such as Ga1 counts that element's sites, in the structure's order.", "The formation energy is relative to hcp Sc (ferromagnetic in r²SCAN, unlike the real metal; the moments lower that metal by about 40 meV per Sc atom), fcc Pt and α-Ga.", "Our list of phases has no other structure of this formula, so none was compared."], "structure": {"cell": {"a": 6.653, "c": 4.086}, "sites": [["Sc", "3f", 0.4199, 0, 0], ["Pt", "1a", 0, 0, 0], ["Ga", "2d", "1/3", "2/3", 0.5], ["Ga", "3g", 0.7529, 0, 0.5]], "relaxed_in": "r²SCAN", "before_relaxation": {"source": "a guess, made by putting other elements into another crystal's structure, and relaxing or resizing it with learned potentials", "space_group": "P-62m", "cell": {"a": 6.659, "c": 4.085}, "sites": [["Sc", "3f", 0.4175, 0, 0], ["Pt", "1a", 0, 0, 0], ["Ga", "2d", "1/3", "2/3", 0.5], ["Ga", "3g", 0.7553, 0, 0.5]]}}, "values": {"formation_energy_eV_per_atom": -0.868, "energy_above_hull_meV_per_atom": 0, "cohesive_energy_eV_per_atom": 4.42, "band_gap_eV": 0.0, "states_at_fermi_level_per_eV_per_atom": 0.24, "unenhanced_sommerfeld_coefficient_mJ_per_K2_per_mol_of_atoms": 0.56, "density_g_per_cm3": 7.19, "volume_Å3_per_atom": 17.4, "magnetic_order": "none", "formation_energy_with_spin_orbit_eV_per_atom": -0.865, "band_gap_with_spin_orbit_eV": 0.0, "states_at_fermi_level_with_spin_orbit_per_eV_per_atom": 0.24, "dimensions_of_bonding": 3, "is_polar": false, "nearest_neighbours_Å": {"Ga–Ga": 2.55, "Pt–Ga": 2.62, "Sc–Pt": 2.79}, "neighbours": {"Sc": "1 Pt at 2.79 Å, 10 Ga (4 at 2.85, 2 at 3.01 and 4 at 3.18 Å) and 4 Sc at 3.45 Å", "Pt": "6 Ga at 2.62 Å and 3 Sc at 2.79 Å", "Ga1": "3 Ga at 2.55 Å and 6 Sc at 2.85 Å", "Ga2": "4 Ga (2 at 2.55 and 2 at 2.85 Å), 2 Pt at 2.62 Å and 6 Sc (2 at 3.01 and 4 at 3.18 Å)"}, "lowest_mixture_of_other_formulas": [{"formula": "ScGa2", "space_group": "Imma", "share_of_atoms": 0.5, "formation_energy_eV_per_atom": -0.624, "structure_is_from": "the Materials Project"}, {"formula": "Sc3Pt2Ga4", "space_group": "C2/m", "share_of_atoms": 0.5, "formation_energy_eV_per_atom": -0.994, "structure_is_from": "OQMD"}], "energy_above_that_mixture_meV_per_atom": -59}, "notes_on_the_results": {"notes": ["The relaxed crystal is itself among the listed phases, one built by analogy with a form of Lu₃NiGa₅.", "No lower state came from starting with parallel spins.", "Its electrons could fill whole bands, but these overlap the next by at least 0.73 eV."]}, "run_times": {"relaxation_and_ground_state": ["The learned potential PET-MAD, first guess at the structure, which DFT may not use (9 atoms): 9 s on 4 vCPUs (AMD EPYC).", "r²SCAN single point, 5 runs (9 atoms): from 10 s (243 k-points, light settings) to 24 s (768 k-points) on 4 vCPUs (AMD EPYC), summing to 92 s.", "r²SCAN relaxation (9 atoms, 324 k-points, 5 steps): 21 s on 4 vCPUs (AMD EPYC).", "r²SCAN relaxation (9 atoms, 768 k-points, 4 steps): 11 s on 16 vCPUs (AMD EPYC).", "r²SCAN single point with band energies (9 atoms, 360 k-points, bands at 134 k-points): 24 s on 4 vCPUs (AMD EPYC).", "r²SCAN single point with density of states (9 atoms, 175 k-points, 1,400-point k-mesh for the density of states): 18 s on 4 vCPUs (AMD EPYC).", "r²SCAN+SOC single point with density of states (9 atoms, 175 k-points, 1,400-point k-mesh for the density of states): 27 s on 16 vCPUs (AMD EPYC).", "Together these used 21 vCPU-minutes."]}}